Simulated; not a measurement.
{"formula": "Zr5VSb2", "space_group": "I4/mcm", "property": "magnetocrystalline anisotropy and orbital moments", "method": {"name": "r²SCAN with spin–orbit coupling, in the projected form, by second variation, summed by tetrahedra", "program": "dft", "known_error": "On 20 ferromagnetic metals in our tests, given their measured structures and orders, it had the measured easy direction for 16 and the anisotropy constant within a factor of two for 10, but another order can reverse its sign. r²SCAN has no unique form for spins that can tilt. On 60 random magnets with small cells, in the DFT code but with smearing, older PAW data and coarser k-meshes, the spin–orbit part in its multicollinear form, which we trust less, differed from the projected form's by a median of 21%, and had the other sign for 6. In the projected form, second variation came within 10% of self-consistent runs for 56 of the 58 of those that had both."}, "notes": ["The anisotropy is for 0 K, and includes the dipolar energy. We haven't tested the orbital moments against measurements."], "caution": "The crystal's structure or ground state is in some doubt; see the notes after the results.", "structure": {"cell": {"a": 11.167, "c": 5.581}, "sites": [["Zr", "4b", 0, 0.5, 0.25], ["Zr", "16k", 0.0752, 0.2071, 0], ["V", "4a", 0, 0, 0.25], ["Sb", "8h", 0.1621, 0.6621, 0]], "relaxed_in": "r²SCAN", "starting_structure": "a calculated one, made by putting other elements into a structure from the Materials Project or the Crystallography Open Database and relaxing it with the learned potential PET-OMat"}, "values": {"anisotropy_constant_MJ_per_m3": 0.075, "anisotropy_energy_meV_per_magnetic_atom": 0.081, "easy_axis": "c", "direction_is_clear_of_the_k_point_error": false, "orbital_moments_μB": {"spins along c": {"V": -0.033}, "spins along a": {"V": -0.024}}}, "ground_state": {"method": "r²SCAN", "program": "dft", "energy_above_hull_meV_per_atom": 6, "magnetic_order": "antiferromagnetic"}, "notes_on_the_results": {"notes": ["In the calculated order, spins are opposed in all of the V–V pairs at 2.79 Å. The real crystal's pattern can be another.", "Spin–orbit coupling is added to the collinear state by second variation. In r²SCAN the spin moments within atomic spheres are V ±1.01 μB.", "The easy axis comes out as c. Spins at right angles to it, along a, cost 0.081 meV per magnetic atom more, so K = 0.075 MJ/m³, to within about 0.062 from the k-points and how they are summed. K is too near its error, so which direction is easier isn't settled.", "In meV per magnetic atom, the energy along a less that along c is made of +0.071 from spin–orbit coupling in second variation with smearing, +0.018 from removing the smearing and −0.008 from the dipolar fields between the atoms (without a sample's shape). Half the change in each element's spin–orbit energy is Zr +0.068, V +0.008, Sb −0.003. That splits what two elements cause together equally between them, and would add up to the first part if second order were exact.", "Orbital moments are means over a site's atoms, projected on orthogonalised (Löwdin) atomic orbitals, in second variation, and positive where parallel to the atom's spin.", "The dipolar part is summed over the spin density of the run without spin–orbit coupling. It leaves out each atom's field on itself, taking an atom to be all the points that lie nearest to it.", "In its projected form, r²SCAN sees the spin density only along the direction that is being tested, so a tilt of the spins away from that direction has no exchange field.", "The finest k-mesh has 1,536 points. The directions' energies are summed on it by tetrahedra, which have no smearing but converge more slowly with the k-mesh. The density, the spin and orbital moments and the elements' shares have a Gaussian smearing of 0.1 eV. The PAW data and the cutoff, of 429 eV, are the defaults of the DFT code.", "The remaining notes are on the crystal's structure and ground state.", "DFT often gives a metal weak moments that the real one lacks, so this one's may not be real."]}, "run_times": {"this_property": ["r²SCAN single point (16 atoms, 192 k-points, spin-polarised): 1.7 min on 8 vCPUs (Intel Xeon).", "NumPy and SciPy, dipolar sum over the spin density: 8 s on 8 vCPUs (Intel Xeon).", "r²SCAN single point with force-theorem magnetic anisotropy, continued from the converged state (16 atoms, 192 k-points, 1,536-point k-mesh for the non-self-consistent bands, spin-polarised): 7.5 min on 8 vCPUs (Intel Xeon).", "Together these used 75 vCPU-minutes."]}}